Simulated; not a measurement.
{"formula": "UOs2Si2", "space_group": "I4/mmm", "property": "magnetic ground state among collinear orders", "method": {"name": "r²SCAN", "program": "dft", "known_error": "On compounds of Ce, Yb and the actinides in our tests, it told rightly whether a magnet has a net moment or is an antiferromagnet in 29 of 41, and gave moments to 30 of 43 that have no magnetic order."}, "notes": ["The moments are spins alone, and a site's is that within a sphere whose radius is about 0.4 of its atom's shortest bond.", "The values with spin–orbit coupling rest on a further run, with no atom moved and the spins started along c. All the others leave it out.", "A partly filled 5f shell has several states in r²SCAN, and a calculation can end in one that is up to 0.1 eV per atom above the lowest, with another gap and another ranking of the magnetic orders. In our tests, r²SCAN's volumes for metals with moments on uranium ran from 4% too small to 7% too large.", "The moments on uranium are the spins alone, without the orbital moment, which opposes the spin and is usually as large or larger. The real moments on uranium, and their order, may be quite different, and in many such metals they vanish.", "DFT can miss strong correlation in the 5f bands of uranium, so the real states at the Fermi level may be quite different.", "r²SCAN can give a metal moments that are too large, or that the real one lacks, and can choose the wrong order."], "caution": "Some of these results are doubtful; see the notes after them.", "structure": {"cell": {"a": 4.176, "c": 9.56}, "sites": [["U", "2a", 0, 0, 0], ["Os", "4d", 0, 0.5, 0.25], ["Si", "4e", 0, 0, 0.3721]], "relaxed_in": "r²SCAN", "starting_structure": "a calculated one from the Materials Project"}, "values": {"magnetic_order": "antiferromagnetic", "kind_of_order_is_decided_in_this_method": true, "net_moment_μB_per_formula_unit": 0.0, "site_moments_μB": {"U": [2.14, -2.14]}, "with_spin_orbit": {"sizes_of_spin_moments_μB": {"U": 1.94}}, "without_it_on_the_same_k_points": {"sizes_of_spin_moments_μB": {"U": 2.15}}, "list_of_orders": [{"order": "the ground state's order (spins opposed in all of the U–U pairs at 4.18 Å and half at 5.62 Å)", "energy_meV_per_magnetic_atom": -10.0}, {"order": "spins opposed in half of the U–U pairs at 4.18 Å and 1/4 at 5.62 Å", "energy_meV_per_magnetic_atom": -3.2}, {"order": "parallel spins", "energy_meV_per_magnetic_atom": 0}, {"order": "spins opposed in half of the U–U pairs at 4.18 Å and half at 5.62 Å", "energy_meV_per_magnetic_atom": 3.8}]}, "measured": ["Measurements find no magnetic order (a Pauli paramagnet; quoted by Szlawska et al., Scientific Reports, 2023)."], "ground_state": {"method": "r²SCAN", "program": "dft", "energy_above_hull_meV_per_atom": 0}, "notes_on_the_results": {"notes": ["By their coarse meshes of k-points, the list's energies can be several meV off.", "Spins are opposed in all of the U–U pairs at 4.18 Å and in half at 5.62 Å. The spins form alternating (110) layers, 3.0 Å apart.", "This is the lowest state found from six collinear starts. The list's distances and energies, per U, are from rougher runs with fewer k-points, on the structure relaxed from parallel spins. With the two compared states relaxed and with the full k-points, this state lies 5.0 meV per U below parallel spins. The list leaves out further states, from +117 up.", "In its magnetic order, a distortion strains the crystal by up to 0.2%, which is averaged out in the structure that is given."]}}